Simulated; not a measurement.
{"formula": "CeRh3B", "space_group": "Pm-3m", "property": "surface energy and work function", "of": {"face": "(1 0 0)", "terminations": ["CeRh, with Rh2B at 2.10 Å beneath it as cut", "Rh2B, with CeRh at 2.10 Å beneath it as cut"]}, "method": {"name": "r²SCAN on a slab", "program": "dft", "known_error": "In our r²SCAN tests on four faces of Fe and Ni, work functions were 0.25 to 1.0 eV too low, and Fe's mean surface energy matched measurement; other magnets' are untested."}, "notes": ["The slab was started in the crystal's magnetic order, and no other was tried at the face.", "Its f electrons can settle in other orbitals than the crystal's, which isn't checked directly. In our tests that moved a metal's surface energy by about 0.1 J/m², and made an oxide's far too high.", "The surface stress is rough: in our test on one face of a metal, it went from 0.8 to 1.9 N/m with the mesh and the thickness.", "The cut breaks 22.6 Ce–Rh (2.98 Å), 22.6 Rh–Rh (2.98 Å) and 5.6 Rh–B (2.10 Å) bonds per nm², for the two new faces together.", "The slab's two sides differ, so its energy and stress are their means, and any pair of numbers is in the order of the terminations.", "The slab is bare and stoichiometric. A learned potential (PET-OMat) chose its cut and starting positions, from which r²SCAN relaxed it, with its middle held. A reconstruction may have been missed, and no other thickness was tried.", "The remaining notes are on the crystal's structure and ground state.", "r²SCAN leaves the 4f electron of trivalent Ce at the Fermi level, which can make an insulator a metal. A partly filled 4f shell has several states in r²SCAN, and a calculation can end in one that is up to 0.1 eV per atom above the lowest."], "caution": "Some of these results are doubtful; see the notes after them.", "values": {"mean_surface_energy_J_per_m2": 1.89, "work_function_eV": [3.44, 5.31], "mean_tensile_surface_stress_averaged_over_directions_N_per_m": 2.7, "outer_atoms_move_out_from_slab_middle_A": [{"Ce": -0.01, "Rh": -0.07}, {"Rh": -0.17, "B": 0.08}]}, "structure": {"cell": {"a": 4.208}, "sites": [["Ce", "1a", 0, 0, 0], ["Rh", "3c", 0, 0.5, 0.5], ["B", "1b", 0.5, 0.5, 0.5]], "relaxed_in": "r²SCAN", "starting_structure": "a measured one from the Crystallography Open Database", "slab": {"atoms": 15, "thickness_A": 12.6, "surface_cell": {"a": 4.21, "b": 4.21, "gamma": 90.0}}}, "ground_state": {"method": "r²SCAN", "program": "dft", "energy_above_hull_meV_per_atom": 0, "magnetic_order": "ferromagnetic", "kind_of_order_is_decided_in_this_method": false}, "notes_on_the_results": {"notes": ["Those differ slightly, which adds to the error of any difference between the runs, and can by itself fail a check.", "The remaining notes are on the crystal's structure and ground state.", "The magnetic order is undecided, since the lowest states are too close to rank with confidence. DFT often gives a metal weak moments that the real one lacks, so this one's may not be real."]}, "run_times": {"this_property": ["The learned potential PET-OMat, first guess at the structure, which DFT may not use (5 atoms): 8 s on 4 vCPUs (AMD EPYC).", "The learned potential PET-OMat, screening and relaxations of candidate slabs, 3 runs (at most 96 atoms): from 35 s (1 face) to 1.7 min (7 faces) on 16 vCPUs, summing to 3.0 min.", "r²SCAN relaxation in a fixed cell, 2 runs (spin-polarised, cell with vacuum, 5 steps): 33 s (15 atoms, 81 k-points) and 1.7 min (40 atoms, 35 k-points) on 16 vCPUs (AMD EPYC).", "r²SCAN single point, 5 runs (spin-polarised): from 31 s (15 atoms, 169 k-points, cell with vacuum) to 5.1 min (50 atoms, 60 k-points, cell with vacuum) on 16 vCPUs (AMD EPYC), summing to 12 min.", "r²SCAN single point, 3 runs (5 atoms, spin-polarised): from 27 s (2,704 k-points) to 91 s (2,700 k-points) on 4 vCPUs (AMD EPYC), summing to 3.4 min.", "r²SCAN relaxation in a fixed cell, 2 runs (spin-polarised, cell with vacuum, 7 steps): 8.9 min (25 atoms, 49 k-points) and 11 min (20 atoms, 63 k-points) on 16 vCPUs (AMD EPYC).", "r²SCAN relaxation in a fixed cell (50 atoms, 28 k-points, spin-polarised, cell with vacuum, 6 steps): 2.9 h on 32 vCPUs (Intel Xeon).", "r²SCAN single point (20 atoms, 130 k-points, spin-polarised, cell with vacuum): 4.0 min on 32 vCPUs (AMD EPYC).", "r²SCAN single point (25 atoms, 100 k-points, spin-polarised, cell with vacuum): 22 min on 16 vCPUs (AMD EPYC).", "r²SCAN relaxation in a fixed cell, with its SCF unconverged (50 atoms, 28 k-points, spin-polarised, cell with vacuum): 37 min on 16 vCPUs (AMD EPYC).", "Together these used 120 vCPU-hours.", "These runs were for 5 cuts of its faces together."]}}